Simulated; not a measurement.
{"formula": "Cs2LiGaBi2", "space_group": "Ibam", "property": "band gap", "method": {"name": "HSE06, without phonons or spin–orbit coupling, but for the values that name the coupling", "program": "dft", "known_error": "In our tests on 56 compounds of Tl, Pb or Bi, HSE06 without spin–orbit coupling missed the measured gap by 0.5 eV on average, and was usually too wide."}, "notes": ["The change that spin–orbit coupling makes to the gap is from HSE06 made self-consistent with it.", "The gap with the coupling is the one to compare with measurement.", "In our tests on 16 gaps under 4 eV, HSE06 with the coupling was 0.2 eV narrower than measured on average, and it can be 1 eV narrower in an ionic crystal.", "Coordinates of k are in the reciprocal axes of the conventional cell."], "caution": "Some of these results are doubtful; see the notes after them.", "structure": {"cell": {"a": 7.124, "b": 17.186, "c": 7.106}, "sites": [["Cs", "8j", 0.2361, 0.1694, 0], ["Li", "4a", 0, 0, 0.25], ["Ga", "4b", 0.5, 0, 0.25], ["Bi", "8j", 0.226, 0.4129, 0]], "relaxed_in": "r²SCAN+rVV10", "starting_structure": "a calculated one from the Alexandria database"}, "values": {"band_gap_eV": 0.79, "gap_type": "indirect", "valence_top_at": "zone-boundary point k = (0, 1, 0)", "conduction_bottom_at": "Γ", "least_direct_gap_eV": 0.88, "least_direct_gap_at": "Γ", "band_gap_with_spin_orbit_eV": 0.17, "least_direct_gap_with_spin_orbit_eV": 0.27}, "ground_state": {"method": "r²SCAN+rVV10", "program": "dft", "energy_above_hull_meV_per_atom": 0, "band_gap_eV": 0.55, "band_gap_with_spin_orbit_eV": 0.0, "magnetic_order": "none"}, "notes_on_the_results": {"notes": ["In so narrow a gap the coupling may have inverted the bands, which this calculation doesn't check.", "The remaining notes are on the crystal's structure and ground state.", "Spin–orbit coupling takes the ground state's density of states at the Fermi level from 0.00 to 0.02 per eV per atom."]}, "run_times": {"this_property": ["HSE06 single point with band energies, 3 runs (12 atoms): from 21 s (3×3×3 k-mesh, bands at 7 k-points) to 25 s (32 k-points, bands at 5 k-points) on 16 vCPUs, summing to 69 s.", "HSE06+SOC single point with band energies, 3 runs (12 atoms, 3×3×3 k-mesh): from 2.3 min (bands at 1 k-point) to 4.5 min (bands at 4 k-points) on 32 vCPUs (Intel Xeon), summing to 9.7 min.", "Together these used 5.5 vCPU-hours."]}}